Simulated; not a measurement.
{"formula": "Sr3Ga2P4", "space_group": "C2/c", "property": "self-trapping of a carrier as a small polaron", "of": {"carrier": "hole"}, "method": {"name": "r²SCAN supercell at one k-point, searched from several distortions in PBEsol, with the carrier's self-interaction avoided by taking its energy from an orbital of the distorted, neutral cell and its forces from a run with a twentieth of it", "program": "VASP 6.6.1, with our DFT code for the permittivities", "known_error": "In 34 cases in oxides and halides, of which only three were free holes, it agreed with measurement on whether a carrier traps itself."}, "notes": ["A starting distortion around a single atom was calculated for P, and for no other element.", "Only a few of the crystal's bonds and sites were distorted, so a trap elsewhere isn't ruled out.", "The remaining notes are on the crystal's structure and ground state.", "The gap in r²SCAN is typically 20 to 30% too narrow, by our tests."], "caution": "The crystal's structure or ground state is in some doubt; see the notes after the results.", "structure": {"cell": {"a": 13.201, "b": 10.219, "c": 6.661, "beta": 90.41}, "sites": [["Sr", "4e", 0, 0.1003, 0.25], ["Sr", "8f", 0.1235, 0.3712, 0.5393], ["Ga", "8f", 0.2037, 0.1205, 0.9174], ["P", "8f", 0.1194, 0.3231, 0.0224], ["P", "8f", 0.1581, 0.0817, 0.5757]], "relaxed_in": "r²SCAN", "starting_structure": "a calculated one from the Materials Project"}, "values": {"trapping_energy_eV": 0.0}, "ground_state": {"method": "r²SCAN", "program": "our DFT code", "energy_above_hull_meV_per_atom": 0, "magnetic_order": "none"}, "notes_on_the_results": {"notes": ["The supercell has 54 atoms, and its images lie 10.2 Å apart. In that cell, at one mean-value k-point, away from Γ, VASP relaxed two starting distortions with PBEsol, in which none bound the hole, and then the likeliest of them with r²SCAN. In r²SCAN, at that k-point, the undistorted cell's highest filled orbital is 82% on P, 12% on Ga and 6% on Sr, counting only what lies within spheres about the atoms.", "No self-trapped hole was found. From the likeliest starting structure it spread too far to count as localised in both functionals, even when the forces that it exerts on the atoms were artificially increased. So the trapping energy is given as 0. A large polaron, wider than the cell, isn't ruled out.", "The remaining notes are on the crystal's structure and ground state.", "Learned potentials relaxed some other structures of this formula and put them higher, and DFT didn't calculate them, so one may still be lower."]}, "run_times": {"this_property": ["Our DFT code, r²SCAN single point (18 atoms, 24 k-points): 11 s on 4 vCPUs (AMD EPYC).", "Our DFT code, r²SCAN DFPT Γ-point phonons, permittivity and Born charges with their ground state (18 atoms, 32 k-points, further k-points of its own for the field's response): 2.4 min on 16 vCPUs (AMD EPYC).", "pydefect, finite-size charge corrections: 3 s on 4 vCPUs (AMD EPYC)."]}}